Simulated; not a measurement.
{"formula": "BaGa2", "space_group": "P6/mmm", "property": "surface energy and work function", "of": {"face": "(0 0 0 1)", "termination": "half a plane of Ba, with 2 Ga at 2.57 Å beneath it as cut"}, "method": {"name": "r²SCAN on a slab", "program": "dft", "known_error": "In our r²SCAN tests, work functions were 0.2 eV too low on average and up to 0.7 (37 faces of 16 crystals), and five elements' mean surface energies within 21% of measurement; compounds' are untested."}, "notes": ["Those differ slightly, which adds to the error of any difference between the runs, and can by itself fail a check.", "The surface stress is rough: in our test on one face of a metal, it went from 0.8 to 1.9 N/m with the mesh and the thickness.", "The cut leaves half of one plane on each side, and a face that ends in a whole plane can have very different values.", "The cut breaks 35.6 Ba–Ga (3.62 Å) and 11.9 Ba–Ba (4.41 Å) bonds per nm², for the two new faces together.", "The slab is bare and stoichiometric. A learned potential (PET-OMat) chose its cut and starting positions, from which r²SCAN relaxed it. A reconstruction may have been missed, and no other thickness was tried."], "caution": "The crystal's structure or ground state is in some doubt; see the notes after the results.", "structure": {"cell": {"a": 4.411, "c": 5.14}, "sites": [["Ba", "1a", 0, 0, 0], ["Ga", "2d", "1/3", "2/3", 0.5]], "relaxed_in": "r²SCAN", "starting_structure": "a calculated one from the Materials Project", "slab": {"atoms": 18, "thickness_A": 15.4, "surface_cell": {"a": 4.41, "b": 7.64, "gamma": 90.0}}}, "values": {"surface_energy_J_per_m2": 0.85, "work_function_eV": 1.38, "tensile_surface_stress_averaged_over_directions_N_per_m": 0.1, "outer_atoms_move_out_from_slab_middle_A": {"Ba": -0.44}}, "ground_state": {"method": "r²SCAN", "program": "dft", "energy_above_hull_meV_per_atom": 0, "magnetic_order": "none"}, "notes_on_the_results": {"notes": ["Another cut of this face gives 0.97 J/m², as the mean of its two sides.", "The remaining notes are on the crystal's structure and ground state.", "Learned potentials relaxed some other structures of this formula and put them higher, and DFT didn't calculate them, so one may still be lower."]}, "run_times": {"this_property": ["The learned potential PET-OMat, first guess at the structure, which DFT may not use (3 atoms): 8 s on 4 vCPUs (Intel Xeon).", "The learned potential PET-OMat, screening and relaxations of candidate slabs, 3 runs (at most 112 atoms): from 21 s (1 face) to 3.4 min (12 faces) on 16 vCPUs (AMD EPYC), summing to 4.2 min.", "r²SCAN relaxation in a fixed cell, 3 runs (cell with vacuum): from 17 s (15 atoms, 81 k-points, 4 steps) to 41 s (24 atoms, 36 k-points, 4 steps) on 16 vCPUs (AMD EPYC), summing to 85 s.", "r²SCAN relaxation in a fixed cell (9 atoms, 81 k-points, cell with vacuum, 5 steps): 26 s on 4 vCPUs (AMD EPYC).", "r²SCAN single point, 3 runs: from 17 s (6 atoms, 1,352 k-points) to 57 s (24 atoms, 78 k-points, cell with vacuum) on 16 vCPUs (AMD EPYC), summing to 1.8 min.", "r²SCAN single point, 4 runs: from 11 s (3 atoms, 13×13×13 k-mesh) to 53 s (3 atoms, 2,288 k-points) on 4 vCPUs (AMD EPYC), summing to 2.2 min.", "r²SCAN single point (18 atoms, 104 k-points, cell with vacuum): 42 s on 16 vCPUs (AMD EPYC).", "Together these used 2.3 vCPU-hours.", "These runs were for 4 cuts of its faces together."]}}